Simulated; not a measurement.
{"formula": "TiNiSn", "space_group": "F-43m", "property": "refractive index and optical absorption", "method": {"name": "r²SCAN by independent particles, moved to HSE06's gap, without excitons, local fields, phonons or spin–orbit coupling", "program": "dft", "known_error": "In our tests on 54 crystals with direct gaps over 1.2 eV, it missed the refractive index measured below the gap by 3% on average, while Abbe numbers were about a quarter too high, and absorption near the edge was often only half the measured."}, "notes": ["The onsets share the error of HSE06's gap. In our tests on eight compounds of Cr, Fe, Co or Ni without moments, HSE06's gap was always wider than the measured one, by 0.5 to 2.3 eV, about as much as it lay above plain r²SCAN's.", "Coordinates of k are in the reciprocal axes of the conventional cell.", "The remaining notes are on the crystal's structure and ground state.", "In an intermetallic compound, boride, carbide or silicide of a transition metal, the gap in r²SCAN can be too wide as well as too narrow."], "caution": "Some of these results are doubtful; see the notes after them.", "structure": {"cell": {"a": 5.905}, "sites": [["Ti", "4a", 0, 0, 0], ["Ni", "4c", 0.25, 0.25, 0.25], ["Sn", "4b", 0.5, 0.5, 0.5]], "relaxed_in": "r²SCAN", "starting_structure": "a calculated one from the Materials Project"}, "values": {"refractive_index_at_long_wavelengths": 4.53, "electronic_permittivity": 20.5, "refractive_index_at_589_nm": 5.02, "abbe_number": null, "onset_of_direct_absorption_at_1_per_μm_eV": 1.59, "onset_above_band_gap_eV": 0.99, "onset_of_direct_absorption_at_10_per_μm_eV": 1.59, "direct_absorption_at_589_nm_per_μm": 63, "efficiency_of_an_ideal_solar_cell_0.5_μm_thick_by_direct_absorption_percent": 7.3}, "ground_state": {"method": "r²SCAN", "program": "dft", "energy_above_hull_meV_per_atom": 0, "magnetic_order": "none"}, "notes_on_the_results": {"notes": ["Every transition is moved up by 0.22 eV, which makes the least direct gap 1.59 eV, as in HSE06. The band gap in HSE06 is 0.60 eV, and without phonons nothing is absorbed between the two.", "The transition across r²SCAN's least direct gap, at a point near k = (0.26, 0.17, 0), is weak: its Kane energy 2|p|²/m is 0.66 eV, as a mean over polarisations. The first transition at that point whose mean Kane energy is 1 eV or more lies 2.16 eV higher. But absorption is strong just above that gap, so the transition across the least direct gap doesn't describe the edge.", "Up to 9 eV, the mean ε₂, smoothed, has peaks of 33 at 1.9 eV, 23 at 4.3 eV, 10 at 6.4 eV and 5.4 at 8.2 eV.", "Light of 589 nm lies above the direct gap, so the index there is the real part of a complex one, which we haven't tested and which can change fast with the wavelength. The index doesn't rise from 656 nm to 486, where it is 5.67 and 3.70, so it has no Abbe number.", "Sunlight (AM1.5G) offers 62.3 mA/cm² above the band gap of 0.60 eV, of which a film 500 nm thick on a mirror, with no reflection at its front, absorbs 25.9. With only the radiative loss of a perfect absorber with that gap, a film's efficiency would be 7.3%. That counts only direct absorption. With so indirect a gap a real film also absorbs with a phonon's help, as silicon does, and could be far more efficient.", "Spin–orbit coupling, which is left out, narrows the least direct gap by 0.12 eV, and may move the onsets by as much.", "The remaining notes are on the crystal's structure and ground state.", "Learned potentials relaxed some other structures of this formula and put them higher, and DFT didn't calculate them, so one may still be lower."]}, "run_times": {"this_property": ["HSE06 single point with band energies (3 atoms, 7×7×7 k-mesh, bands at 4 k-points): 29 s on 16 vCPUs (AMD EPYC).", "r²SCAN single point with independent-particle optics, 2 runs (3 atoms, 9×9×9 k-mesh): 6 s (1 k-point for the optics, 15 empty bands) and 19 s (22 empty bands) on 4 vCPUs (Intel Xeon).", "Together these used 9.4 vCPU-minutes."]}}